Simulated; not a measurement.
{"formula": "K2Ca2BiP", "space_group": "P4mm", "property": "spin–orbit splittings at the band edges", "method": {"name": "r²SCAN with spin–orbit coupling", "program": "dft", "known_error": "In our tests on 11 semiconductors with no atom heavier than tellurium, r²SCAN's split-off energies were typically 5% under the measured ones (in Carrier and Wei, arXiv:cond-mat/0403409), while its gaps are usually too narrow, and its spin splittings have had only one test against measurement (Sakano et al., arXiv:1205.3005)."}, "notes": ["The bands, and so the gap, were made self-consistent with spin–orbit coupling, with no atom moved.", "The remaining notes are on the crystal's structure and ground state.", "Without spin–orbit coupling, the gap in r²SCAN+rVV10 of a compound of Pb, Bi or Po can be far wider than the real one, as it is in PbTe and Bi₂Te₃.", "With spin–orbit coupling a gap in r²SCAN+rVV10 is usually too narrow, so it needn't be nearer the real one than the gap without."], "values": {"r²SCAN_gap_without_the_coupling_eV": 1.59, "r²SCAN_gap_with_the_coupling_eV": 1.22, "valence_top_at": "Z", "conduction_bottom_at": "Γ", "valence_spin_splitting_meV": 0, "valence_spin_splitting_coefficient_α_eV_Å": "under 0.05", "conduction_spin_splitting_meV": 0, "conduction_spin_splitting_coefficient_α_eV_Å": 0.23}, "structure": {"cell": {"a": 5.155, "c": 7.962}, "sites": [["K", "1a", 0, 0, 0], ["K", "1b", 0.5, 0.5, 0.256], ["Ca", "2c", 0.5, 0, 0.6556], ["Bi", "1a", 0, 0, 0.4255], ["P", "1b", 0.5, 0.5, 0.8239]], "relaxed_in": "r²SCAN+rVV10", "starting_structure": "a calculated one from the Open Quantum Materials Database"}, "ground_state": {"method": "r²SCAN+rVV10", "program": "dft", "energy_above_hull_meV_per_atom": 50, "magnetic_order": "none"}, "notes_on_the_results": {"notes": ["Without the coupling, neither edge is a threefold level that lies clear of the other bands, so no split-off energy is given.", "Spins at the valence edge: the band's two branches lie within 1 meV of each other. Near Z they have no splitting that is linear in k, or one with a coefficient under 0.05 eV Å. The fit gives about 0.006, which is too small to be resolved here.", "Spins at the conduction edge: the band's two branches lie within 1 meV of each other. Near Γ they part by 2αk, with a linear coefficient α of 0.23 eV Å across [0 0 1] and next to nothing along it. The spins circle round the point at right angles to k, in Rashba's pattern. Their component along any one axis makes up at most 50% of their squared length, with each direction of k weighted by its splitting squared. Rashba's pattern makes up 100% of the spins' squared length, with the same weights."]}, "run_times": {"this_property": ["r²SCAN single point, 2 runs (6 atoms): 12 s (75 k-points) and 21 s (245 k-points) on 4 vCPUs (Intel Xeon).", "r²SCAN single point with band energies, 2 runs (6 atoms, 75 k-points): 16 s (bands at 7 k-points) and 25 s (bands at 40 k-points) on 4 vCPUs (Intel Xeon).", "r²SCAN+SOC single point with band energies (6 atoms, 75 k-points, with a search for the band edges over many further k-points): 20 s on 16 vCPUs (Intel Xeon).", "Together these used 10 vCPU-minutes."]}}